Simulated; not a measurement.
{"formula": "BaSb2F8", "space_group": "C2/m", "property": "refractive index and optical absorption", "method": {"name": "r²SCAN+rVV10 by independent particles, moved to HSE06's gap, without excitons, local fields, phonons or spin–orbit coupling", "program": "dft", "known_error": "In our tests on 54 crystals with direct gaps over 1.2 eV, it missed the refractive index measured below the gap by 3% on average, while Abbe numbers were about a quarter too high, and absorption near the edge was often only half the measured."}, "notes": ["If p, d or f levels of Sb form a band edge, spin–orbit coupling mixes them, which can shrink the spread between polarisations.", "The onsets rest on HSE06's gap, which is too narrow in such halides, and leave out excitons, which lower a real edge and so take back part of that error. In our tests on five, that gap lay from 1.5 eV under the measured edge of absorption to 0.3 above it.", "Coordinates of k are in the reciprocal axes of the conventional cell.", "The remaining notes are on the crystal's structure and ground state.", "The gap of a halide in r²SCAN+rVV10 is typically 25 to 35% too narrow, by our tests."], "caution": "The crystal's structure or ground state is in some doubt; see the notes after the results.", "values": {"refractive_index_at_long_wavelengths": 1.68, "electronic_permittivity": 2.84, "refractive_index_at_589_nm": 1.71, "refractive_index_at_589_nm_by_polarisation": {"at 15° from c": 1.65, "at 25° from a": 1.73, "along b": 1.74}, "birefringence_at_long_wavelengths": 0.08, "birefringence_at_589_nm": 0.088, "abbe_number": 42, "onset_of_direct_absorption_at_1_per_μm_eV": 6.3, "onset_above_band_gap_eV": 0.58, "onset_of_direct_absorption_at_10_per_μm_eV": 6.35, "direct_absorption_at_589_nm_per_μm": 0, "efficiency_of_an_ideal_solar_cell_0.5_μm_thick_by_direct_absorption_percent": 0.0}, "structure": {"cell": {"a": 11.648, "b": 6.778, "c": 4.366, "beta": 100.46}, "sites": [["Ba", "2a", 0, 0, 0], ["Sb", "4i", 0.3399, 0, 0.518], ["F", "4i", 0.2313, 0, 1.1137], ["F", "4i", 0.4524, 0, 0.2225], ["F", "8j", 0.1234, 0.1975, 0.5347]], "relaxed_in": "r²SCAN+rVV10", "starting_structure": "a calculated one from the Alexandria database"}, "ground_state": {"method": "r²SCAN+rVV10", "program": "dft", "energy_above_hull_meV_per_atom": 43, "magnetic_order": "none"}, "notes_on_the_results": {"notes": ["Every transition is moved up by 0.91 eV, which makes the least direct gap 6.30 eV, as in HSE06. The band gap in HSE06 is 5.72 eV, and without phonons nothing is absorbed between the two.", "The transition across r²SCAN+rVV10's least direct gap, at a point near k = (0, 0.67, 0), is allowed: its Kane energy 2|p|²/m is 1.86 eV, as a mean over polarisations.", "Some polarisation reaches 1 per μm at 6.30 eV, and at 6.53 eV all of them do, a spread of 0.23 eV. The first polarisation lies perpendicular to the bc plane and the last at 6° from c, 85° apart.", "Up to 13 eV, the mean ε₂, smoothed, has 5 peaks, of which the lowest in energy and the most prominent are 3.8 at 6.7 eV, 3.6 at 7.4 eV, 2.7 at 9.2 eV and 2.2 at 12.0 eV.", "The remaining notes are on the crystal's structure and ground state.", "The crystal's relaxation moved far from the starting structure.", "The crystal's strongest bonds, judged by their lengths, formed layers before its relaxation, and now form a three-dimensional network."]}, "run_times": {"this_property": ["HSE06 single point with band energies (11 atoms, 36 k-points, bands at 6 k-points): 17 s on 16 vCPUs (AMD EPYC).", "r²SCAN+rVV10 single point with independent-particle optics, 2 runs (11 atoms, 120 k-points): 24 s (1 k-point for the optics, 28 empty bands) and 12 min (41 empty bands) on 4 vCPUs (AMD EPYC).", "Together these used 53 vCPU-minutes."]}}